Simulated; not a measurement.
{"formula": "Zr15N16", "space_group": "P-1", "property": "plasma frequency and Fermi velocity", "method": {"name": "r²SCAN", "program": "The DFT code and BoltzTraP2 26.3.1", "known_error": "In our tests on 28 metals, its plasma frequencies missed the measured ones by 13% in the median and were mostly too high, most of all in the magnets Fe and FeSn, at 1.7 and 2.6 times the measured."}, "caution": "Some of these results are doubtful; see the notes after them.", "structure": {"cell": {"a": 5.609, "b": 8.552, "c": 8.55, "alpha": 106.55, "beta": 90.06, "gamma": 102.64}, "sites": [["Zr", "1a", 0, 0, 0], ["Zr", "2i", 0.0596, 0.6796, 0.122], ["Zr", "2i", 0.1445, 0.3766, 0.2452], ["Zr", "2i", 0.1895, 0.0607, 0.3733], ["Zr", "2i", 0.2452, 0.7509, 0.5065], ["Zr", "2i", 0.3139, 0.4386, 0.6327], ["Zr", "2i", 0.3789, 0.1357, 0.7564], ["Zr", "2i", 0.4301, 0.8052, 0.8784], ["N", "1f", 0.5, 0, 0.5], ["N", "1g", 0, 0.5, 0.5], ["N", "2i", 0.0616, 0.1882, 0.6254], ["N", "2i", 0.122, 0.8764, 0.7537], ["N", "2i", 0.1725, 0.5649, 0.8702], ["N", "2i", 0.2439, 0.2438, 0], ["N", "2i", 0.3108, 0.9371, 0.1246], ["N", "2i", 0.3686, 0.6297, 0.2597], ["N", "2i", 0.4425, 0.3121, 0.3764]], "relaxed_in": "r²SCAN", "starting_structure": "a calculated one from the Open Quantum Materials Database"}, "values": {"plasma_frequency_eV": null, "rms_fermi_velocity_1e5_m_per_s": null, "resistivity_times_mean_free_path_1e-16_ohm_m2": null}, "ground_state": {"method": "r²SCAN", "program": "dft", "energy_above_hull_meV_per_atom": 10, "magnetic_order": "none"}, "notes_on_the_results": {"notes": ["The sums over the Fermi surface are at 300 K, without spin–orbit coupling. The plasma frequency is Drude's, unscreened. All electrons are taken to have one mean free path λ, which isn't calculated. Correlations that make electrons heavier are left out. The figures below failed a check, so they are only a guide, and aren't given as values.", "The plasma frequency is 5.24 eV at 15° from the normal to the ab plane, 5.04 at 5° from [110] and 4.43 at 26° from [1−10], with a root mean square of 4.92. The root-mean-square velocity is 6.27 × 10⁵ m/s. On their own k-mesh, these sums have 0.29 states per eV and atom at the Fermi level.", "The resistivity times λ is 12.6 × 10⁻¹⁶ Ω m² at 15° from the normal to the ab plane, 13.3 at 10° from [110] and 15.8 at 20° from [1−10], with a harmonic mean of 13.8.", "These figures fail our check of the slopes at some points, where the interpolated ones are about 7% too shallow."]}, "run_times": {"this_property": ["r²SCAN single point with band energies, 39 runs (31 atoms, 140 k-points): from 40 s (bands at 106 k-points) to 2.0 min (bands at 721 k-points) on 16 vCPUs (AMD EPYC), summing to 58 min.", "BoltzTraP2, band interpolation and Boltzmann transport, 4 runs (31 atoms): from 4 s (10 bands, 106 irreducible k-points) to 31 s (11 bands, 2,162 irreducible k-points) on 4 vCPUs (AMD EPYC), summing to 52 s.", "BoltzTraP2, band interpolation and Boltzmann transport, 2 runs (31 atoms, 11 bands): 1.7 min (6,086 irreducible k-points) and 8.7 min (13,060 irreducible k-points) on 32 vCPUs.", "Together these used 21 vCPU-hours."]}}